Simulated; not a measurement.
{"formula": "SrZnAsF", "space_group": "P4/nmm", "property": "electronic permittivity and Born charges", "method": {"name": "HSE06 perturbation theory, with the ions held, on the structure from r²SCAN", "program": "dft", "known_error": "In our tests of HSE06 on 19 crystals without moments, the electronic permittivity was typically 2% from the measured one, and at worst 35% too low."}, "notes": ["The indices and the reflectance, at normal incidence, hold well below the gap and above the vibrations, and the polarisability is by Clausius and Mossotti's relation. A single permittivity is a mean over directions, and the single index and the reflectance follow from the mean electronic permittivity. The principal indices are listed lowest first, and the birefringence is their spread.", "Tensors have x along a and y in the plane of a and b, and a Born tensor is that of the atom at its site's listed position, with a row for each direction of the field.", "The structure's stability wasn't tested in HSE06."], "caution": "Some of these results are doubtful; see the notes after them.", "values": {"electronic_permittivity": 6.64, "refractive_index": 2.58, "principal_refractive_indices": [2.122, 2.776, 2.776], "birefringence": 0.653, "reflectance_below_the_gap": 0.194, "electronic_polarisability_Å3_per_formula_unit": 11.9, "electronic_permittivity_tensor": [[7.7, 0, 0], [0, 7.7, 0], [0, 0, 4.5]], "born_charges_e": [{"site": "Sr", "mean": 2.9, "tensor": [[2.64, 0, 0], [0, 2.64, 0], [0, 0, 3.42]]}, {"site": "Zn", "mean": 1.58, "tensor": [[2.1, 0, 0], [0, 2.1, 0], [0, 0, 0.53]]}, {"site": "As", "mean": -2.7, "tensor": [[-3.33, 0, 0], [0, -3.33, 0], [0, 0, -1.43]]}, {"site": "F", "mean": -1.78, "tensor": [[-1.41, 0, 0], [0, -1.41, 0], [0, 0, -2.53]]}]}, "structure": {"origin_choice": 2, "cell": {"a": 4.099, "c": 9.124}, "sites": [["Sr", "2c", 0.25, 0.25, 0.3468], ["Zn", "2a", 0.75, 0.25, 0], ["As", "2c", 0.25, 0.25, 0.8318], ["F", "2b", 0.75, 0.25, 0.5]], "relaxed_in": "r²SCAN", "starting_structure": "a calculated one from the Materials Project"}, "ground_state": {"method": "r²SCAN", "program": "dft", "energy_above_hull_meV_per_atom": 0, "magnetic_order": "none"}, "notes_on_the_results": {"notes": ["Where the gap without exact exchange is narrow or closed, as it is here, HSE06's electronic permittivity can be far off.", "The remaining notes are on the crystal's structure and ground state.", "At its size, the gap in r²SCAN is typically 20 to 40% too narrow, by our tests, and can be under half the real one."]}, "run_times": {"this_property": ["HSE06 single point (8 atoms, 64 k-points): 13 s on 16 vCPUs (AMD EPYC).", "HSE06 DFPT permittivity and Born charges with their ground state (8 atoms, 64 k-points): 4.5 min on 16 vCPUs (AMD EPYC).", "HSE06 DFPT permittivity and Born charges with their ground state (8 atoms, 216 k-points, 288-point k-mesh for the field's response in a reduced basis, 3×3×3 k-mesh for the exact exchange in that response): 19 min on 32 vCPUs (Intel Xeon).", "Together these used 12 vCPU-hours."]}}